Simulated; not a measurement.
{"series": "Reduction of Mo(VI) with 2 × fluoride, at a net charge of q, to Mo(V), with no proton", "what_changes": "the net charge q, by protons", "about": "These values are gathered from the members' own records, and the series may have further members that aren't given here. A pair of members is compared in the methods that have both. The methods disagree on it if two put it in opposite orders, each by more than any stated margin, and it's otherwise too close to tell if one is within that margin. Signs are counted likewise. A percentage is null where the mean size is within the margin. Agreement between methods doesn't show that they're right.", "quantities": [{"quantity": "standard potential against the hydrogen electrode, in V, with 12 outer waters", "methods_and_checks": ["Single points in def2-TZVPD and SMD water, with any CCSD(T) in a local approximation (DLPNO) and near its basis limit, on B3LYP-D4's structures and vibrations of the lowest forms that a learned potential proposed, at 25 °C. Any CCSD(T) has ωB97M-V's outer waters. All methods share their arrangements, which scatter by about 6 kJ/mol a solute, so small differences between members may be chance. Against 76 potentials that were measured, or follow from measured constants, ωB97M-V's values with 12 outer waters were 0.20 V off on average (34% of their mean size), with a mean error of +0.12. The other methods' average misses were: PBE0-D3(BJ) 0.19, r²SCAN-D4 0.31, CCSD(T) 0.08 (on 12). Between like-charged cases that differ only in the ion or the ligand, the 104 changes were off by 35% of their measured mean size, and 96% of the 83 of 0.2 V or more had the right sign. Within one oxidation state, the 46 changes were off by 14% of their measured mean size, and 100% of the 35 of 0.2 V or more had the right sign. The check of ωB97M-V, whose marks were 0.3 V, 50% and 85%, was passed."], "members": [{"member": "q = 0", "note": "[MoO₂F₂(H₂O)₂] + e⁻ ⇌ [MoOF₂(OH)₂]⁻ + H₂O.", "ωB97M-V": 0.11, "PBE0-D3(BJ)": 0.18, "r²SCAN-D4": -0.3}, {"member": "q = −1", "note": "[MoO₂F₂(OH)(H₂O)]⁻ + e⁻ ⇌ [MoOF₂(OH)₃]²⁻.", "ωB97M-V": 0.03, "PBE0-D3(BJ)": -0.04, "r²SCAN-D4": -0.35}, {"member": "q = −2", "note": "[MoO₃F₂(H₂O)]²⁻ + e⁻ ⇌ [MoO₂F₂(OH)₂]³⁻.", "ωB97M-V": -0.91, "PBE0-D3(BJ)": -0.96, "r²SCAN-D4": -1.27}], "agreement": {"margin": 0.05, "all methods": {"on_each_member's_sign": {"agree": 1, "disagree": 1, "too_close_to_tell": 1}, "on_each_pair's_order": {"agree": 2, "disagree": 0, "too_close_to_tell": 1}}, "PBE0-D3(BJ) against ωB97M-V": {"on_each_member's_sign": {"agree": 2, "disagree": 0, "too_close_to_tell": 1}, "on_each_pair's_order": {"agree": 3, "disagree": 0}, "mean_difference": -0.0167, "mean_absolute_difference_as_percent_of_the_mean_size": 18.1, "mean_absolute_difference_in_changes_between_members_as_percent_of_their_mean_size": 13.7}, "r²SCAN-D4 against ωB97M-V": {"on_each_member's_sign": {"agree": 1, "disagree": 1, "too_close_to_tell": 1}, "on_each_pair's_order": {"agree": 2, "disagree": 0, "too_close_to_tell": 1}, "mean_difference": -0.383, "mean_absolute_difference_as_percent_of_the_mean_size": 109.5, "mean_absolute_difference_in_changes_between_members_as_percent_of_their_mean_size": 4.9}}}, {"quantity": "standard potential against the hydrogen electrode, in V, with no outer waters", "methods_and_checks": ["Single points in def2-TZVPD and SMD water, with any CCSD(T) in a local approximation (DLPNO) and near its basis limit, on B3LYP-D4's structures and vibrations of the lowest forms that a learned potential proposed, at 25 °C. Each species' form was chosen by ωB97M-V, allowing for outer waters, and so needn't be its lowest without them, or in another method. Against 76 potentials that were measured, or follow from measured constants, ωB97M-V's values with no outer waters were 0.47 V off on average (83% of their mean size), with a mean error of +0.43. The other methods' average misses were: PBE0-D3(BJ) 0.36, r²SCAN-D4 0.27, LC-ωPBE-D3(BJ) 0.44, CCSD(T) 0.29 (on 12). Between like-charged cases that differ only in the ion or the ligand, the 104 changes were off by 29% of their measured mean size, and 99% of the 83 of 0.2 V or more had the right sign. Within one oxidation state, the 46 changes were off by 18% of their measured mean size, and 100% of the 35 of 0.2 V or more had the right sign. The check of ωB97M-V, whose marks were 0.3 V, 50% and 85%, was missed."], "members": [{"member": "q = 0", "note": "[MoO₂F₂(H₂O)₂] + e⁻ ⇌ [MoOF₂(OH)₂]⁻ + H₂O.", "ωB97M-V": 0.35, "PBE0-D3(BJ)": 0.14, "r²SCAN-D4": -0.22, "LC-ωPBE-D3(BJ)": 0.3}, {"member": "q = −1", "note": "[MoO₂F₂(OH)]⁻ + H₂O + e⁻ ⇌ [MoOF₂(OH)₃]²⁻.", "ωB97M-V": -0.47, "PBE0-D3(BJ)": -0.85, "r²SCAN-D4": -1.06, "LC-ωPBE-D3(BJ)": -0.6}, {"member": "q = −2", "note": "[MoO₃F₂(H₂O)]²⁻ + e⁻ ⇌ [MoO₂F₂(OH)₂]³⁻.", "ωB97M-V": -1.26, "PBE0-D3(BJ)": -1.61, "r²SCAN-D4": -1.88, "LC-ωPBE-D3(BJ)": -1.37}], "agreement": {"margin": 0.05, "all methods": {"on_each_member's_sign": {"agree": 2, "disagree": 1}, "on_each_pair's_order": {"agree": 3, "disagree": 0}}, "PBE0-D3(BJ) against ωB97M-V": {"on_each_member's_sign": {"agree": 3, "disagree": 0}, "on_each_pair's_order": {"agree": 3, "disagree": 0}, "mean_difference": -0.313, "mean_absolute_difference_as_percent_of_the_mean_size": 45.2, "mean_absolute_difference_in_changes_between_members_as_percent_of_their_mean_size": 10.6}, "r²SCAN-D4 against ωB97M-V": {"on_each_member's_sign": {"agree": 2, "disagree": 1}, "on_each_pair's_order": {"agree": 3, "disagree": 0}, "mean_difference": -0.593, "mean_absolute_difference_as_percent_of_the_mean_size": 85.6, "mean_absolute_difference_in_changes_between_members_as_percent_of_their_mean_size": 3.1}, "LC-ωPBE-D3(BJ) against ωB97M-V": {"on_each_member's_sign": {"agree": 3, "disagree": 0}, "on_each_pair's_order": {"agree": 3, "disagree": 0}, "mean_difference": -0.0967, "mean_absolute_difference_as_percent_of_the_mean_size": 13.9, "mean_absolute_difference_in_changes_between_members_as_percent_of_their_mean_size": 5.0}}}]}